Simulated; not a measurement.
{"formula": "C8H20NiO4P2S4", "space_group": "P2_1/c", "property": "relaxed structure and formation energy", "method": {"name": "r²SCAN+rVV10", "program": "dft", "known_error": "On molecular and organic crystals with hydrogen in our tests, none with a Hubbard U, it put 14 formation energies 0.1 eV per atom below their measured enthalpies, and made volumes 5% too small, on average. Its competing phases and elements may have used any of our builds. Put on one zero, their energies agreed within 0.13 meV per atom in nine of ten, but about one magnetic run in fifty ended in another state."}, "notes": ["The hull is built from a list of measured and predicted phases of these elements, in the same method. Most of those were relaxed by a learned potential and then loosely by DFT, which in a few left the potential's cell as it was.", "In our tests the cohesive energies of 22 transition metals missed by 0.4 eV per atom on average, and a compound carries its elements' errors in proportion.", "The formation energy leaves out zero-point energy, which matters with so much hydrogen.", "The cohesive energy is relative to free atoms, and not to free molecules.", "An organic compound can lie far above the hull and still keep, since its bonds change only over high barriers.", "The groups are judged by their atoms' distances, and leave out bonds to metals.", "A label such as H1 counts that element's sites, in the structure's order.", "Our list of phases has no other structure of this formula, so none was compared."], "caution": "Some of these results are doubtful; see the notes after them.", "values": {"formation_energy_eV_per_atom": -0.436, "energy_above_hull_meV_per_atom": 96, "cohesive_energy_eV_per_atom": 4.13, "band_gap_eV": 1.65, "gap_is_direct": false, "least_direct_gap_eV": 1.67, "density_g_per_cm3": 1.71, "volume_Å3_per_atom": 10.71, "magnetic_order": "none", "covalent_groups_of_non_metals_per_formula_unit": {"C4H10O2PS2": 2}, "dimensions_of_bonding": 0, "is_polar": false, "nearest_neighbours_Å": {"H–C": 1.09, "C–O": 1.46, "P–O": 1.58, "P–S": 2.0, "Ni–S": 2.21}, "neighbours": {"Ni": "4 S (2 at 2.21 and 2 at 2.22 Å) [NiS₄ square]", "H1, H2, H3, H4, H5, H6, H7, H8, H9 and H10": "1 C at 1.09 Å", "C1 and C3": "2 H at 1.09 Å (109 to 110° apart), 1 O at 1.46 Å and 1 C at 1.50 Å (O–C–C 107 to 108°)", "C2 and C4": "3 H at 1.09 Å and 1 C at 1.50 Å", "P": "2 O at 1.58 Å (96° apart) and 2 S at 2.00 Å", "O1 and O2": "1 C at 1.46 Å and 1 P at 1.58 Å (C–O–P 120°)", "S1 and S2": "1 P at 2.00 Å and 1 Ni at 2.21 to 2.22 Å (P–S–Ni 85°)"}, "lowest_mixture_of_other_formulas": [{"formula": "CH4", "space_group": "I-43m", "share_of_atoms": 0.545, "formation_energy_eV_per_atom": -0.258, "structure_is_from": "the Materials Project"}, {"formula": "H3PO4", "space_group": "P2_1/c", "share_of_atoms": 0.205, "formation_energy_eV_per_atom": -1.641, "structure_is_from": "the Materials Project"}, {"formula": "C", "share_of_atoms": 0.096}, {"formula": "NiPS3", "space_group": "C2/m", "share_of_atoms": 0.077, "formation_energy_eV_per_atom": -0.428, "structure_is_from": "the Materials Project"}, {"formula": "P2S7", "space_group": "P-1", "share_of_atoms": 0.046, "formation_energy_eV_per_atom": -0.174, "structure_is_from": "the Materials Project"}, {"formula": "NiS2", "space_group": "Pa-3", "share_of_atoms": 0.031, "formation_energy_eV_per_atom": -0.46, "structure_is_from": "the Materials Project"}], "energy_above_that_mixture_meV_per_atom": 96}, "structure": {"cell": {"a": 10.094, "b": 9.81, "c": 8.712, "beta": 104.54}, "sites": [["Ni", "2a", 0, 0, 0], ["H", "4e", 0.0948, 0.0638, 0.569], ["H", "4e", 0.1455, 0.608, 0.12], ["H", "4e", 0.178, 0.5468, 0.8514], ["H", "4e", 0.2855, 0.0899, 0.4379], ["H", "4e", 0.3369, 0.5817, 0.9868], ["H", "4e", 0.3093, 0.1856, 0.1844], ["H", "4e", 0.3875, 0.7066, 0.3172], ["H", "4e", 0.4282, 0.0477, 0.2208], ["H", "4e", 0.461, 0.7321, 0.6659], ["H", "4e", 0.4916, 0.1579, 0.6443], ["C", "4e", 0.1806, 0.5074, 0.0932], ["C", "4e", 0.2502, 0.5117, 0.9597], ["C", "4e", 0.4036, 0.1458, 0.1612], ["C", "4e", 0.481, 0.7462, 0.2924], ["P", "4e", 0.2393, 0.0575, 0.8957], ["O", "4e", 0.2807, 0.0414, 0.7335], ["O", "4e", 0.3794, 0.1211, 0.9913], ["S", "4e", 0.0753, 0.1751, 0.8844], ["S", "4e", 0.185, 0.6152, 0.4849]], "relaxed_in": "r²SCAN+rVV10", "before_relaxation": {"source": "a measured one from the Crystallography Open Database", "space_group": "P2_1/c", "cell": {"a": 10.481, "b": 10.278, "c": 8.754, "beta": 102.82}, "sites": [["Ni", "2a", 0, 0, 0], ["H", "4e", 0.0962, 0.0322, 0.5865], ["H", "4e", 0.1529, 0.6071, 0.1352], ["H", "4e", 0.1713, 0.5642, 0.8847], ["H", "4e", 0.2503, 0.0631, 0.4408], ["H", "4e", 0.3118, 0.5732, 0.993], ["H", "4e", 0.3223, 0.1905, 0.1799], ["H", "4e", 0.4171, 0.7058, 0.3461], ["H", "4e", 0.4217, 0.0737, 0.2102], ["H", "4e", 0.4718, 0.7322, 0.7099], ["H", "4e", 0.4839, 0.1779, 0.6192], ["C", "4e", 0.1754, 0.5198, 0.1083], ["C", "4e", 0.2321, 0.5239, 0.9698], ["C", "4e", 0.3979, 0.1526, 0.1498], ["C", "4e", 0.4922, 0.7451, 0.319], ["P", "4e", 0.2335, 0.0586, 0.9007], ["O", "4e", 0.2696, 0.0365, 0.7379], ["O", "4e", 0.3667, 0.1226, 0.9828], ["S", "4e", 0.0771, 0.1701, 0.8915], ["S", "4e", 0.1874, 0.6025, 0.5021]]}}, "measured": ["Measured at 295 K: a = 10.481 Å, b = 10.278 Å, c = 8.754 Å and β = 102.82° (Paliwoda et al., Acta Crystallographica E, 2009; COD 2222138). The relaxed volume is 9.2% smaller. In the measured cell, the relaxed fractional coordinates put every atom but H within 0.26 Å of its measured place, and every H within 0.47 Å. A measured place of H is often rough, above all where it was found with X-rays, which hardly see H and put it too near the atom that it is bonded to."], "notes_on_the_results": {"notes": ["DFT reaches this structure both by itself and after a learned potential has taken the relaxation's first steps. No distortion of lower symmetry was looked for, except any that an order of spins or orbitals brings, so the crystal may be unstable against one.", "Its volume ends 9% smaller than in the measured structure from which it began. The calculation leaves out thermal and zero-point expansion.", "Through its 4 S, Ni shares edges with 2 P. Through its 2 O and 2 S, P shares an edge with 1 Ni. That count leaves out C.", "The strongest bonds, judged by their lengths, form separate NiH₂₀C₈P₂O₄S₄ groups, and the shortest contact between those is H–H at 2.35 Å. Between atoms other than H it is C–O at 3.23 Å.", "The formation energy is relative to ferromagnetic fcc Ni, H₂ molecules, graphite, black P (measured enthalpies usually start from red P or else from white P, which lies higher), O₂ molecules and orthorhombic S₈.", "No moments survive from a start with parallel spins.", "The band gap is indirect, from Γ to a point near k = (0.06, 0.39, 0.04). At their nearest, the two edges' k-points lie 0.25 Å⁻¹ apart. The least direct gap lies at Γ. Here k is in the reciprocal axes of the conventional cell.", "In our tests on crystals of molecules, so narrow a gap in r²SCAN+rVV10 was typically 40 to 50% narrower than HSE06's."]}, "run_times": {"relaxation_and_ground_state": ["The learned potential PET-OMat, first guess at the structure, which DFT may not use (78 atoms): 72 s on 4 vCPUs (AMD EPYC).", "r²SCAN+rVV10 single point, 2 runs (78 atoms, 12 k-points, spin-polarised): 22 to 26 s each on 16 vCPUs (Intel Xeon).", "r²SCAN+rVV10 relaxation, 4 runs (78 atoms): from 14 s (12 k-points, 2 steps) to 46 s (12 k-points, 11 steps) on 16 vCPUs (Intel Xeon), summing to 1.9 min.", "r²SCAN+rVV10 single point with band energies, 2 runs (78 atoms, 12 k-points): 22 s (bands at 30 k-points) and 37 s (bands at 60 k-points) on 16 vCPUs (Intel Xeon).", "Together these used 64 vCPU-minutes."]}}